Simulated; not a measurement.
{"formula": "GdMnO3", "space_group": "Pnma", "property": "the elastic constants, and the bulk, shear and Young's moduli, in HSE06+D3", "method": {"name": "small strains in HSE06, starting from the crystal as relaxed in HSE06+D3", "program": "dft", "run_in": "HSE06+D3", "as_run": ["The DFT code strained the relaxed crystal in HSE06+D3. Its stresses aren't corrected for its coarse k-mesh, since we make no such correction for a magnetic insulator."], "in_general": "The crystal is relaxed in HSE06, with D3 dispersion if its ground state is in HSE06+D3 or has layers, chains or molecules, and strained slightly along each independent direction, in its magnetic order. Each cell's atoms are relaxed on a coarse k-mesh, and r²SCAN's change of stress on a fine one corrects for that, except in magnetic, correlated or nearly gapless insulators. The moduli are Hill's means at 0 K. The DFT code relaxes the crystal and each strained cell's atoms, and gives the stresses. Our own scripts combine them and fit the constants."}, "notes": ["The DFT code strained the relaxed crystal in HSE06+D3. Its stresses aren't corrected for its coarse k-mesh, since we make no such correction for a magnetic insulator."], "values": {"bulk_modulus_in_HSE06+D3_in_GPa": 177, "shear_modulus_in_HSE06+D3_in_GPa": 84, "Young's_modulus_in_HSE06+D3_in_GPa": 218}, "structure": {"cell": {"a": 5.828, "b": 7.36, "c": 5.279}, "sites": [["Gd", "4c", 0.0816, 0.25, 0.4828], ["Mn", "4a", 0, 0, 0], ["O", "4c", 0.4685, 0.25, 0.6045], ["O", "8d", 0.174, 0.5506, 0.7062]], "relaxed_in": "HSE06+D3", "starting_structure": "a measured one from the Crystallography Open Database"}, "notes_on_the_results": {"notes": ["Elastic constants in GPa (atoms relaxed under strains of about 1%, x along a and y in the plane of a and b): C₁₁ = 223, C₁₂ = 147, C₁₃ = 116, C₂₂ = 330, C₂₃ = 136, C₃₃ = 276, C₄₄ = 98.4, C₅₅ = 85.1, C₆₆ = 103.", "A polycrystal, by Hill's mean: bulk modulus 177 GPa, shear modulus 84.2 GPa, Young's modulus 218 GPa, Poisson's ratio 0.29."]}, "run_times": {"this_calculation": ["HSE06+D3 relaxation in a fixed cell for the elastic constants, 7 runs (20 atoms, 32 k-points, spin-polarised): from 57 s (2 steps) to 2.3 min (5 steps) on 16 vCPUs, summing to 13 min."]}}